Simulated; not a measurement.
{"formula": "Ce2Pd21Si6", "space_group": "Fm-3m", "property": "a calculation that gave no result", "of": {"calculation": "magnetocrystalline anisotropy", "settings": {"functional": "r2SCAN", "self-consistent": false}}, "method": {"name": "magnetocrystalline anisotropy, for the crystal as relaxed in r²SCAN", "program": "dft"}, "notes": ["The remaining notes are on the crystal's structure and ground state.", "r²SCAN leaves the 4f electron of trivalent Ce at the Fermi level, which can make an insulator a metal. A partly filled 4f shell has several states in r²SCAN, and a calculation can end in one that is up to 0.1 eV per atom above the lowest.", "r²SCAN can give a metal moments that are too large, or that the real one lacks, and can choose the wrong order."], "caution": "The crystal's structure or ground state is in some doubt; see the notes after the results.", "structure": {"cell": {"a": 12.198}, "sites": [["Ce", "8c", 0.25, 0.25, 0.25], ["Pd", "4a", 0, 0, 0], ["Pd", "32f", 0.3851, 0.3851, 0.3851], ["Pd", "48h", 0, 0.1727, 0.1727], ["Si", "24e", 0.2631, 0, 0]], "relaxed_in": "r²SCAN", "starting_structure": "a calculated one from the Materials Project"}, "ground_state": {"method": "r²SCAN", "program": "dft", "energy_above_hull_meV_per_atom": 0, "magnetic_order": "ferromagnetic", "kind_of_order_is_decided_in_this_method": false}, "notes_on_the_results": {"notes": ["No orbital moments are given, since the spins' response to spin–orbit coupling could not be solved. By its cubic symmetry the crystal has no anisotropy of second order.", "The remaining notes are on the crystal's structure and ground state.", "The magnetic order is undecided, since the lowest states are too close to rank with confidence."]}, "run_times": {"this_calculation": ["r²SCAN single point with force-theorem magnetic anisotropy, stopped by an error (29 atoms, 5×5×5 k-mesh, spin-polarised): 94 s on 16 vCPUs (AMD EPYC)."]}}